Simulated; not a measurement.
{"fragment": "Co(CO)4", "formula": "CoC4O4", "covered_by": "Si*, 16 in the cell, or 13.7 a nm²", "face": "CoSi(100)", "about": "Part of a network of reactions for the thermal atomic layer deposition of CoSi on itself. The slab was cut from the crystal at rev-vdW-DF2's lattice (a = 4.419 Å), and is 7.5 Å thick, with its lowest 50% of atoms held and Co and Si outermost. In rev-vdW-DF2 it had the lowest surface energy, by only 1 to 3%, of 29 endings of 6 low-index faces that aren't polar, each in its smallest cell, at chemical potentials midway between those of the film's equilibria with its two neighbouring solids. In rev-vdW-DF2's tests of this slab with Cl, CO and an adatom, a finer k-mesh than the energies' moved an energy of adsorption by up to 0.008 eV (0.5%), a wider cell (where the site was the same) by 0.005 eV (0.3%), and more held layers by 0.01 eV (0.7%), where the percentages are of those energies' mean size. The clean slab has no moment in rev-vdW-DF2, but r²SCAN+rVV10 has a magnetic state that is 20 meV an atom lower, which isn't used.", "method": "Plane-wave PAW DFT in our DFT code. rev-vdW-DF2 made the structures and vibrations, from starts that learned potentials proposed, and r²SCAN+rVV10, optB88-vdW and RPBE are single points on those structures. optB88-vdW is close kin to rev-vdW-DF2, so their agreement shows little. RPBE has no dispersion, so it binds large fragments too weakly, to the slab and to each other. A star marks what is adsorbed. Energies are electronic, with no zero-point energy unless they say so. PET-MAD ran with D3 dispersion. The slab is Co48Si48, with its lowest 48 atoms held, in a cell of 1.17 nm² by 30 Å, with a dipole correction. Its k-mesh is 2×2 shifted for structures and 3×3 for energies, which are extrapolated from a Gaussian smearing of 0.2 eV. Each energy had a search for lower electronic states. rev-vdW-DF2's also tested for a magnet, and the other methods have spin only where it found one. In a bond or a structure the slab's atoms are marked (s) and the layer's (l), and z is from the slab's highest atom under the layer alone. Atoms count as bonded within 1.22 times the sum of their covalent radii plus 0.1 Å, and hollows of different stacking aren't told apart. Wavenumbers are with the slab held still, so by the reduced mass the stretch of a bond to one of its atoms is too low, by up to about half where that atom is much the lighter. The layer is held still too, so the stretch of a heavy atom's bond to one of its light atoms can be several times too low. The layer serves as the surface. Its atoms stay near their places in the lowest arrangement found in which all touch the slab, and none of the slab's moves by over about 1.8 Å. Each energy is taken against that layer alone. Whatever the equation names is added to the whole layer. Whether such a layer would form, or last at a process's temperature, isn't tested here.", "the_layer_alone_in_rev-vdW-DF2": {"copies_by_their_bonds": {"Si to 1 Co and 1 Si": 6, "Si to 2 Co and 1 Si": 3, "Si to 1 Co": 2, "Si to 2 Co and 2 Si": 2, "Si to 1 Si": 2, "Si to 2 Co and 3 Si": 1}, "contacts_of_bonding_length_between_copies": {"Si–Si": 22}}, "known_errors": ["Against 9 binding energies of H, O and small molecules on Ru, Rh and Ir, derived from measurements, the mean absolute error was 0.33 eV (29% of the mean size) in rev-vdW-DF2, 0.49 (43%) in r²SCAN+rVV10, 0.33 (29%) in optB88-vdW and 0.29 (25%) in RPBE. In rev-vdW-DF2, all of them were too strong. RPBE's error is mostly that of NH₃ and two alkanes, which it binds too weakly or not at all. In rev-vdW-DF2, 7 differences between them of over 0.2 eV (0.61 on average) were 25% off, and 100% had the right sign. So rev-vdW-DF2 missed our pass mark (0.2 eV and 25%, with differences under 50% off and 85% right in sign). Trends between faces are barely tested. No measured case had a halogen, a precursor or a large ligand, or was on Mo or a compound.", "In all 26 whole reactions that were checked against tabulated enthalpies (of metal halides, carbonyls and RuO₄), all four methods put the way from the gaseous precursor to the film too far uphill, by a mean 1.6 to 1.9 eV a molecule (47% to 57% of the mean size). Their spread doesn't show this error, and how it's shared among the steps is unknown.", "That check is of clean faces. Among spectators only two values were checked, water's binding among O on Ru and CO's barrier to burning among O on Rh (with 0.44 of a layer, against the measured 0.5), and the mean absolute error was 0.18 eV (20% of the mean size) in rev-vdW-DF2, 0.33 (37%) in r²SCAN+rVV10, 0.18 (21%) in optB88-vdW and 0.27 (30%) in RPBE. These are too few for a pass.", "A lower arrangement may exist. A fragment that is no step's reactant has seldom had such a start.", "Of 161 random states and tops on covered faces, a search twice as long from another seed found one lower by over 0.1 eV for 29 (18%), by 1.12 eV at most, and only a higher one for 25. It found one for 1 of the 2 that had none.", "In 14 random cases with no spin in the narrower cells, VASP's r²SCAN+rVV10 gave the saddles' heights over their two ends within 0.008 eV of this program's on average (1.0% of their mean size), and 0.04 eV at worst."], "search": "The learned potential PET-MAD relaxed 112 starts, and then 96 changes to the lowest. The starts brought the free molecule down onto the layer, and as that could bond its centre to the surface, 72 more were docked. Another learned potential relaxed the lowest again, with more starts. DFT relaxed 4 of the proposed structures.", "reaction": "Co(CO)4(g) → Co(CO)4*", "its_energy_eV": {"covered": {"rev-vdW-DF2": -2.36, "r²SCAN+rVV10": -2.41, "optB88-vdW": -2.26, "RPBE": -0.79, "range": "1.62 eV, 83% of their mean size (0.15 eV without RPBE)", "signs": "agree"}}, "in_rev-vdW-DF2": {"bonded": "Co to 2 Si; C to 2 Si; O to 1 Si", "bonds_to_the_slab_Å": {"Co1–Si(l)": [2.29, 2.46], "C2–Si(l)": [1.91, 1.94], "O3–Si(l)": [1.74]}, "own_bonds_Å": {"Co1–C2": 2.16, "C2–O3": 1.4, "Co1–C4": 1.8, "C4–O5": 1.15, "Co1–C6": 1.77, "C6–O7": 1.15, "Co1–C8": 1.8, "C8–O9": 1.15}, "bader_charge_e": -2.28, "bader_charges_e": {"Co1": 0.35, "C2": -0.82, "O3": -1.29, "C4": 0.93, "O5": -1.12, "C6": 0.91, "O7": -1.12, "C8": 0.98, "O9": -1.11}, "work_function_eV": {"the_layer_alone": 4.54, "with_it": 4.86}, "structure_Å": "Co1 0.00 0.00 3.73; C2 -1.32 1.14 2.46; O3 -2.51 1.54 3.09; C4 0.68 1.32 4.76; O5 1.09 2.03 5.56; C6 1.03 -1.37 4.15; O7 1.66 -2.28 4.49; C8 -1.43 -0.51 4.69; O9 -2.32 -0.89 5.31; Si(l) 1.56 -0.01 1.84; Si(l) -0.94 -0.58 1.73; Si(l) -0.80 2.55 1.23; Si(l) -3.66 1.98 1.87"}, "notes": ["On the clean face it relaxed to Co(CO)2* + 2 CO*."], "notes_on_the_results": {"doubts": ["Co(CO)4* moves an atom of the slab or the layer by 1.11 Å, so it doesn't simply lie on the face as that was cut."]}, "run_times": ["a search for a fragment's layers with the learned potential PET-MAD (120 atoms): 4,148 s on 16 vCPUs (AMD EPYC).", "anneals by molecular dynamics, and relaxations with a learned potential, and not DFT (112 atoms): 157 s on one shared H100.", "relaxations with a learned potential, and not DFT, 2 runs (112 to 121 atoms): 2 to 21 s each on one shared H100.", "rev-vdW-DF2 relaxation of a slab in our DFT code, 9 runs (112 to 121 atoms): 84 to 556 s each on 16 vCPUs (AMD EPYC, Intel Xeon).", "rev-vdW-DF2 single point on a slab in our DFT code, with a search for lower electronic states, 4 runs (112 to 121 atoms): 37 to 799 s each on 16 vCPUs (AMD EPYC, Intel Xeon).", "a search for a fragment's poses with the learned potential PET-MAD (121 atoms): 2,577 s on 16 vCPUs (AMD EPYC).", "r²SCAN+rVV10 single point on a slab in our DFT code, with a search for lower electronic states, 2 runs (112 to 121 atoms): 222 to 364 s each on 16 vCPUs (AMD EPYC, Intel Xeon).", "optB88-vdW single point on a slab in our DFT code, with a search for lower electronic states, 2 runs (112 to 121 atoms): 41 to 83 s each on 16 vCPUs (AMD EPYC, Intel Xeon).", "RPBE single point on a slab in our DFT code, with a search for lower electronic states, 2 runs (112 to 121 atoms): 92 to 117 s each on 16 vCPUs (Intel Xeon).", "rev-vdW-DF2 force constants of an adsorbate by finite differences in our DFT code, 2 runs (121 atoms): 598 to 1,564 s each on 16 vCPUs (AMD EPYC, Intel Xeon)."]}